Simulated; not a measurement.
{"formula": "C18H20Cd2N10O12", "space_group": "P-1", "property": "orbital make-up of the electronic states", "method": {"name": "r²SCAN+rVV10, with Löwdin's projections of the states", "program": "our DFT code", "known_error": "In our tests on 61 crystals, our DFT code and VASP agreed within 0.05 eV on a centre and 1 point on a share nine times in ten, but another choice of orbitals often changes a share by 10 to 60% of itself, and typically moves a centre by 0.1 eV, or by 0.3 for an early metal's d and 0.7 for a metal's p."}, "notes": ["Our DFT code projects the states on free atoms' orbitals, made orthogonal by Löwdin's method, and our own script averages over energy, so counts and shares are approximate.", "A shell's centre is the mean energy of the middle 80% of its filled states, over all its element's atoms, and its marks are the means around their 10% and 90% points. Its count includes its share of the bonds, so a formally empty shell has one too.", "What a shell has below the lowest energy that is counted, as in the 2s bands of N, O and F, is left out, so its count can be short.", "In our tests against measurement (in arXiv:1505.05245 and arXiv:2007.11150), r²SCAN put the d states of Zn and Cd 1.6 to 3.2 eV too high.", "Energies are from the valence-band top, and states are counted down to −12 eV, or −17 for Cd 4d. A shell may have gaps between its marks, so its centre is a mean and needn't be a level. Weight in a distant band can pull a mark far out, and the centre too.", "The shares of the highest filled and the lowest empty state are means over any states that are degenerate with them. Those within 0.3 eV can differ, since a flatter band nearby can outweigh that state.", "The rest of the states lies in shells that aren't named, such as most elements' outer s, or in no orbital, as between the atoms. Most metals' empty p shells aren't projected on, so their neighbours' counts and shares take in part of that weight.", "The remaining notes are on the crystal's structure and ground state.", "The gap in r²SCAN+rVV10 is typically 20 to 30% too narrow, by our tests."], "caution": "The crystal's structure or ground state is in some doubt; see the notes after the results.", "values": {"filled_shells": {"Cd 4d": {"electrons_per_atom": 10.0, "centre_eV": -6.07, "lower_mark_eV": -7.0, "upper_mark_eV": -4.2}, "C 2p": {"electrons_per_atom": 2.4, "centre_eV": -5.49, "lower_mark_eV": -9.8, "upper_mark_eV": -1.2}, "O 2p": {"electrons_per_atom": 4.8, "centre_eV": -3.02, "lower_mark_eV": -7.1, "upper_mark_eV": -0.5}, "N 2p": {"electrons_per_atom": 3.4, "centre_eV": -4.26, "lower_mark_eV": -9.4, "upper_mark_eV": -1.1}, "H 1s": {"electrons_per_atom": 0.6, "centre_eV": -6.11, "lower_mark_eV": -9.3, "upper_mark_eV": -3.2}}, "shares_within_0.3_eV_of_the_valence_band_top_percent": {"O 2p": 59, "N 2p": 17, "C 2p": 12, "Cd 4d": 4, "H 1s": 1, "the rest": 6}, "shares_within_0.3_eV_of_the_conduction_band_bottom_percent": {"N 2p": 45, "C 2p": 44, "O 2p": 8, "the rest": 4}, "shares_of_the_highest_filled_state_percent": {"O 2p": 45, "N 2p": 25, "C 2p": 15, "Cd 4d": 4, "H 1s": 2, "the rest": 9}, "shares_of_the_lowest_empty_state_percent": {"N 2p": 44, "C 2p": 44, "O 2p": 8, "the rest": 4}}, "structure": {"cell": {"a": 6.894, "b": 8.37, "c": 10.629, "alpha": 81.96, "beta": 86.19, "gamma": 73.56}, "sites": [["Cd", "1a", 0, 0, 0], ["Cd", "1b", 0, 0, 0.5], ["C", "2i", 0.0849, 0.3119, 0.1332], ["C", "2i", 0.1994, 0.3122, 0.4489], ["C", "2i", 0.2807, 0.9155, 0.7603], ["C", "2i", 0.2915, 0.2417, 0.9806], ["C", "2i", 0.3445, 0.3933, 0.402], ["C", "2i", 0.3837, 0.0749, 0.3635], ["C", "2i", 0.4078, 0.8926, 0.3501], ["C", "2i", 0.4255, 0.4935, 0.9523], ["C", "2i", 0.472, 0.8425, 0.6844], ["O", "2i", 0.117, 0.959, 0.7031], ["O", "2i", 0.1566, 0.7709, 0.1506], ["O", "2i", 0.2034, 0.5057, 0.6695], ["O", "2i", 0.2693, 0.8279, 0.3971], ["O", "2i", 0.2975, 0.9099, 0.8777], ["O", "2i", 0.4339, 0.1797, 0.7054], ["N", "2i", 0.1548, 0.1894, 0.057], ["N", "2i", 0.1701, 0.4358, 0.108], ["N", "2i", 0.2212, 0.1554, 0.4288], ["N", "2i", 0.3013, 0.3885, 0.0102], ["N", "2i", 0.4938, 0.6842, 0.6635], ["H", "2i", 0.0285, 0.688, 0.7921], ["H", "2i", 0.0678, 0.3721, 0.5035], ["H", "2i", 0.1534, 0.7931, 0.2381], ["H", "2i", 0.1359, 0.6598, 0.1513], ["H", "2i", 0.2892, 0.3902, 0.6843], ["H", "2i", 0.298, 0.5735, 0.6699], ["H", "2i", 0.331, 0.5213, 0.4186], ["H", "2i", 0.3282, 0.618, 0.9203], ["H", "2i", 0.3794, 0.1794, 0.9045], ["H", "2i", 0.495, 0.5641, 0.129]], "relaxed_in": "r²SCAN+rVV10", "starting_structure": "a measured one from the Crystallography Open Database"}, "ground_state": {"method": "r²SCAN+rVV10", "program": "our DFT code", "energy_above_hull_meV_per_atom": 197, "magnetic_order": "none"}, "notes_on_the_results": {"notes": ["The remaining notes are on the crystal's structure and ground state.", "Its volume ends 5% smaller than in the measured structure from which it began."]}, "run_times": {"this_property": ["Our DFT code, r²SCAN+rVV10 single point with density of states (62 atoms, 48 k-points, 378-point k-mesh for the density of states): 3.0 min on 16 vCPUs (AMD EPYC)."]}}